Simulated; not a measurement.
{"formula": "C9H14N2O2", "space_group": "P-1", "property": "electric field gradients and quadrupole couplings", "method": {"name": "r²SCAN+rVV10", "program": "dft", "known_error": "In our tests on 74 crystals, 83 quadrupole couplings of various elements lay typically 10% from the measured ones, and within 25% four times in five, though small ones can be far off."}, "notes": ["The gradients are for atoms at rest. Vzz is the tensor's principal value of largest size. A coupling is the size of eQVzz/h, for the isotope's tabulated quadrupole moment Q (Stone, IAEA, INDC(NDS)-0833, 2021). A site's number counts its element's sites in the structure's order.", "Our tests had no ²H, and no ¹⁴N in a molecule. Where water or a CH₃, NH₃ or NH₄ group turns, a measured coupling is an average, and can be far smaller.", "The remaining notes are on the crystal's structure and ground state.", "In a crystal of molecules, the gap in r²SCAN+rVV10 was typically 35 to 45% narrower than by G₀W₀ in our tests."], "caution": "Some of these results are doubtful; see the notes after them.", "values": {"sites": {"C1": {"Vzz_1e21_V_per_m2": -1.1, "asymmetry": 0.65}, "C2": {"Vzz_1e21_V_per_m2": 0.91, "asymmetry": 0.6}, "C3": {"Vzz_1e21_V_per_m2": -0.77, "asymmetry": 0.21}, "C4": {"Vzz_1e21_V_per_m2": 1.27, "asymmetry": 0.79}, "C5": {"Vzz_1e21_V_per_m2": 0.77, "asymmetry": 0.56}, "C6": {"Vzz_1e21_V_per_m2": 3.61, "asymmetry": 0.37}, "C7": {"Vzz_1e21_V_per_m2": 3.63, "asymmetry": 0.38}, "C8": {"Vzz_1e21_V_per_m2": -2.88, "asymmetry": 0.92}, "C9": {"Vzz_1e21_V_per_m2": 0.98, "asymmetry": 0.11}, "H1": {"Vzz_1e21_V_per_m2": 2.7, "asymmetry": 0.02, "isotope": "2H", "quadrupole_coupling_size_MHz": 0.187, "highest_NQR_line_MHz": 0.141}, "H2": {"Vzz_1e21_V_per_m2": 2.71, "asymmetry": 0.03, "isotope": "2H", "quadrupole_coupling_size_MHz": 0.187, "highest_NQR_line_MHz": 0.142}, "H3": {"Vzz_1e21_V_per_m2": 2.75, "asymmetry": 0.04, "isotope": "2H", "quadrupole_coupling_size_MHz": 0.19, "highest_NQR_line_MHz": 0.144}, "H4": {"Vzz_1e21_V_per_m2": 2.79, "asymmetry": 0.04, "isotope": "2H", "quadrupole_coupling_size_MHz": 0.193, "highest_NQR_line_MHz": 0.147}, "H5": {"Vzz_1e21_V_per_m2": 2.81, "asymmetry": 0.02, "isotope": "2H", "quadrupole_coupling_size_MHz": 0.194, "highest_NQR_line_MHz": 0.147}, "H6": {"Vzz_1e21_V_per_m2": 2.76, "asymmetry": 0.02, "isotope": "2H", "quadrupole_coupling_size_MHz": 0.191, "highest_NQR_line_MHz": 0.144}, "H7": {"Vzz_1e21_V_per_m2": 2.76, "asymmetry": 0.02, "isotope": "2H", "quadrupole_coupling_size_MHz": 0.191, "highest_NQR_line_MHz": 0.144}, "H8": {"Vzz_1e21_V_per_m2": 2.73, "asymmetry": 0.02, "isotope": "2H", "quadrupole_coupling_size_MHz": 0.189, "highest_NQR_line_MHz": 0.143}, "H9": {"Vzz_1e21_V_per_m2": 2.8, "asymmetry": 0.02, "isotope": "2H", "quadrupole_coupling_size_MHz": 0.194, "highest_NQR_line_MHz": 0.146}, "H10": {"Vzz_1e21_V_per_m2": 2.81, "asymmetry": 0.04, "isotope": "2H", "quadrupole_coupling_size_MHz": 0.194, "highest_NQR_line_MHz": 0.148}, "H11": {"Vzz_1e21_V_per_m2": 2.82, "asymmetry": 0.03, "isotope": "2H", "quadrupole_coupling_size_MHz": 0.195, "highest_NQR_line_MHz": 0.148}, "H12": {"Vzz_1e21_V_per_m2": 2.79, "asymmetry": 0.04, "isotope": "2H", "quadrupole_coupling_size_MHz": 0.193, "highest_NQR_line_MHz": 0.146}, "H13": {"Vzz_1e21_V_per_m2": 2.82, "asymmetry": 0.21, "isotope": "2H", "quadrupole_coupling_size_MHz": 0.195, "highest_NQR_line_MHz": 0.156}, "H14": {"Vzz_1e21_V_per_m2": 2.74, "asymmetry": 0.21, "isotope": "2H", "quadrupole_coupling_size_MHz": 0.189, "highest_NQR_line_MHz": 0.152}, "O1": {"Vzz_1e21_V_per_m2": -13.7, "asymmetry": 0.43, "isotope": "17O", "quadrupole_coupling_size_MHz": 8.51, "highest_NQR_line_MHz": 2.47}, "O2": {"Vzz_1e21_V_per_m2": -13.6, "asymmetry": 0.42, "isotope": "17O", "quadrupole_coupling_size_MHz": 8.44, "highest_NQR_line_MHz": 2.45}, "N1": {"Vzz_1e21_V_per_m2": -7.39, "asymmetry": 0.28, "Vzz_axis": "at 85° to the line to its nearest atom, an H", "isotope": "14N", "quadrupole_coupling_size_MHz": 3.65, "highest_NQR_line_MHz": 2.99}, "N2": {"Vzz_1e21_V_per_m2": -7.36, "asymmetry": 0.27, "Vzz_axis": "at 84° to the line to its nearest atom, an H", "isotope": "14N", "quadrupole_coupling_size_MHz": 3.64, "highest_NQR_line_MHz": 2.98}}}, "structure": {"cell": {"a": 5.69, "b": 7.818, "c": 9.963, "alpha": 78.96, "beta": 89.28, "gamma": 82.06}, "sites": [["C", "2i", 0.0042, 0.3084, 0.2861], ["C", "2i", 0.0303, 0.1774, 0.7959], ["C", "2i", 0.0751, 0.6294, 0.2326], ["C", "2i", 0.1144, 0.4992, 0.7434], ["C", "2i", 0.2222, 0.1287, 0.9072], ["C", "2i", 0.2348, 0.5769, 0.118], ["C", "2i", 0.2402, 0.5831, 0.3587], ["C", "2i", 0.2736, 0.3094, 0.2833], ["C", "2i", 0.4162, 0.1285, 0.3114], ["H", "2i", 0.0432, 0.7597, 0.6133], ["H", "2i", 0.0446, 0.762, 0.7917], ["H", "2i", 0.1001, 0.1446, 0.6997], ["H", "2i", 0.1144, 0.9002, 0.1758], ["H", "2i", 0.1605, 0.1763, 0.9994], ["H", "2i", 0.2247, 0.4681, 0.6585], ["H", "2i", 0.2274, 0.4735, 0.8346], ["H", "2i", 0.2671, -0.0139, 0.9346], ["H", "2i", 0.3843, 0.1842, 0.8749], ["H", "2i", 0.3599, 0.0522, 0.4066], ["H", "2i", 0.3868, 0.0591, 0.2294], ["H", "2i", 0.3945, 0.8635, 0.6819], ["H", "2i", 0.4647, 0.3604, 0.0904], ["H", "2i", 0.4651, 0.3657, 0.4552], ["O", "2i", 0.2769, 0.6804, 0.0131], ["O", "2i", 0.2885, 0.6925, 0.4249], ["N", "2i", 0.3274, 0.4064, 0.1479], ["N", "2i", 0.3281, 0.4115, 0.3853]], "relaxed_in": "r²SCAN+rVV10", "starting_structure": "a measured one from the Crystallography Open Database"}, "ground_state": {"method": "r²SCAN+rVV10", "program": "dft", "energy_above_hull_meV_per_atom": 102, "magnetic_order": "none"}, "notes_on_the_results": {"notes": ["By Löwdin's projections, N1's p orbital along the axis of Vzz holds 1.61 electrons, and the two across it 1.24 each on average; N2's p orbital along the axis of Vzz holds 1.61 electrons, and the two across it 1.24 each on average. These counts move charge from anions to cations, so they compare only between sites with like neighbours, and to about 0.03 electron. In our tests such counts followed large changes of a gradient, but not always those of about 10%.", "Where the asymmetry is near 1, Vzz's sign and axis say little."]}, "run_times": {"this_property": ["r²SCAN+rVV10 single point with electric field gradients (54 atoms, 96 k-points): 23 s on 16 vCPUs (AMD EPYC).", "r²SCAN+rVV10 single point (54 atoms, 96 k-points): 37 s on 16 vCPUs (AMD EPYC).", "Together these used 16 vCPU-minutes."]}}